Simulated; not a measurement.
{"formula": "KGdCdTe3", "space_group": "Cmcm", "property": "refractive index and optical absorption", "method": {"name": "r²SCAN+rVV10 by independent particles, moved to HSE06's gap, without excitons, local fields, phonons or spin–orbit coupling", "program": "dft", "known_error": "We have no test on magnets, and in our tests on 54 other crystals with direct gaps over 1.2 eV, it missed the refractive index measured below the gap by 3% on average."}, "notes": ["In a magnet one shift for all transitions is crude, and those within an ion's own shell, which colour many such crystals, are missing. If p, d or f levels of Te form a band edge, spin–orbit coupling mixes them, which can brighten a weak or forbidden transition, though not one that parity forbids. r²SCAN+rVV10 misplaces the f levels of Gd, so the transitions from or to them are unreliable.", "The onsets share the error of HSE06's gap. In our tests on 150 semiconductors to which it gave 1 to 4 eV, HSE06 missed the measured gap by 0.3 eV on average, and was up to about 1 eV too narrow in ionic ones.", "The remaining notes are on the crystal's structure and ground state.", "The gap in r²SCAN+rVV10 is typically 20 to 30% too narrow, by our tests.", "With spin–orbit coupling a gap in r²SCAN+rVV10 is usually too narrow, so it needn't be nearer the real one than the gap without.", "r²SCAN+rVV10 can choose the wrong magnetic order, or give one to a crystal that really has none."], "caution": "Some of these results are doubtful; see the notes after them.", "structure": {"cell": {"a": 4.486, "b": 15.489, "c": 11.783}, "sites": [["K", "4c", 0, 0.2451, 0.25], ["Gd", "4a", 0, 0, 0], ["Cd", "4c", 0, 0.5357, 0.25], ["Te", "4c", 0, 0.9221, 0.25], ["Te", "8f", 0, 0.365, 0.5527]], "relaxed_in": "r²SCAN+rVV10", "starting_structure": "a calculated one from the Alexandria database"}, "values": {"refractive_index_at_long_wavelengths": 2.59, "electronic_permittivity": 6.7, "refractive_index_at_589_nm": 2.9, "refractive_index_at_589_nm_by_polarisation": {"along a": 2.98, "along b": 2.77, "along c": 2.93}, "birefringence_at_long_wavelengths": 0.115, "birefringence_at_589_nm": 0.218, "abbe_number": null, "onset_of_direct_absorption_at_1_per_μm_eV": 2.45, "onset_above_band_gap_eV": 0.27, "onset_of_direct_absorption_at_10_per_μm_eV": 2.86, "direct_absorption_at_589_nm_per_μm": 0, "efficiency_of_an_ideal_solar_cell_0.5_μm_thick_by_direct_absorption_percent": 12.2}, "ground_state": {"method": "r²SCAN+rVV10", "program": "dft", "energy_above_hull_meV_per_atom": 18, "magnetic_order": "antiferromagnetic"}, "notes_on_the_results": {"notes": ["Every transition is moved up by 0.44 eV, which makes the least direct gap 2.26 eV, as in HSE06. The band gap in HSE06 is 2.18 eV, and without phonons nothing is absorbed between the two.", "The transition across r²SCAN+rVV10's least direct gap is forbidden or nearly so: its Kane energy 2|p|²/m is under 0.01 eV. The first transition at that point whose mean Kane energy is 1 eV or more lies 0.25 eV higher.", "The polarisations' onsets lie close together: their spread, from where one reaches 1 per μm to where all do, is 0.05 eV.", "Up to 9 eV, the mean ε₂, smoothed by 0.1 eV, has peaks of 9.3 at 3.8 eV, 9.5 at 4.5 eV and 9.4 at 5.2 eV.", "The mean index rises by 0.3994 from 656 to 486 nm, for an Abbe number of 4.8, which doesn't count, since the crystal absorbs at or near those wavelengths.", "Sunlight (AM1.5G) offers 11.0 mA/cm² above the band gap of 2.18 eV, of which a film 500 nm thick on a mirror, with no reflection at its front, absorbs 7.1 by direct transitions. With only the radiative loss of a perfect absorber with that gap, a film's efficiency would be 12.2%.", "Spin–orbit coupling, which is left out, narrows the band gap by an estimated 0.36 eV, and may move the onsets by as much. The absorption at 589 nm could then be much stronger. A solar cell's efficiency could be far from this one.", "The remaining notes are on the crystal's structure and ground state.", "The ground state's band edges weren't searched for again with spin–orbit coupling, so its gap with that may be too wide."]}, "run_times": {"this_property": ["HSE06 single point with band energies (24 atoms, 12 k-points, bands at 7 k-points, spin-polarised): 2.1 min on 32 vCPUs (Intel Xeon).", "PBEsol+U single point (24 atoms, 4 k-points, spin-polarised): 42 s on 4 vCPUs (Intel Xeon).", "HSE06 single point (24 atoms, 12 k-points, spin-polarised): 62 s on 32 vCPUs (Intel Xeon).", "r²SCAN+rVV10 single point with independent-particle optics (24 atoms, 72 k-points, 378 bands, k·p interpolation between the k-points, spin-polarised): 2.8 min on 16 vCPUs (AMD EPYC).", "r²SCAN+rVV10 single point with independent-particle optics (24 atoms, 72 k-points, 1 k-point for the optics, 96 empty bands, spin-polarised): 2.2 min on 16 vCPUs (AMD EPYC).", "Together these used 3.1 vCPU-hours."]}}